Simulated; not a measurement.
{"formula": "Cs2MgPd3F12", "space_group": "R-3m", "property": "band gap", "method": {"name": "HSE06, without phonons or spin–orbit coupling", "program": "dft", "known_error": "In our tests HSE06 left no gap in two magnets that are measured to have one of about 1 eV or more."}, "notes": ["The calculation keeps the crystal's symmetry, so it could miss a gap that needs orbitals or charges to order, or atoms to pair.", "Spin–orbit coupling, which is left out, can open a gap in a partly filled 4d or 5d shell.", "The remaining notes are on the crystal's structure and ground state.", "Without a U, r²SCAN can turn an insulating oxide or halide with moments into a metal.", "r²SCAN can give a metal moments that are too large, or that the real one lacks, and can choose the wrong order."], "caution": "The crystal's structure or ground state is in some doubt; see the notes after the results.", "structure": {"cell": {"a": 7.657, "c": 17.861}, "sites": [["Cs", "6c", 0, 0, 0.3665], ["Mg", "3a", 0, 0, 0], ["Pd", "9d", 0.5, 0, 0.5], ["F", "18h", 0.1318, 0.8682, 0.1966], ["F", "18h", 0.1257, 0.8743, 0.941]], "relaxed_in": "r²SCAN", "starting_structure": "a calculated one from the Alexandria database"}, "values": {"band_gap_eV": 0.0}, "ground_state": {"method": "r²SCAN", "program": "dft", "energy_above_hull_meV_per_atom": 31, "band_gap_eV": 0.0, "magnetic_order": "antiferromagnetic", "kind_of_order_is_decided_in_this_method": false}, "notes_on_the_results": {"notes": ["The bands touch, cross or nearly do, so any gap is under 0.05 eV.", "The band edges aren't followed once the gap has closed, so how far the bands overlap or have crossed is unknown.", "The remaining notes are on the crystal's structure and ground state.", "The magnetic order is undecided, since the lowest states are too close to rank with confidence.", "In its magnetic order, a distortion strains the crystal by up to 1.9% and shifts atoms by up to 0.09 Å, which is averaged out in the structure that is given."]}, "run_times": {"this_property": ["HSE06 single point with band energies, 2 runs (36 atoms, 30 k-points, bands at 7 k-points, spin-polarised): 2.4 to 2.5 min each on 32 vCPUs (AMD EPYC).", "PBEsol+U single point, 6 runs (36 atoms, 4 k-points, spin-polarised): 8 to 44 s each on 4 vCPUs, summing to 1.9 min.", "PBEsol+U search for the lowest filling of the orbitals (36 atoms, 4 k-points, spin-polarised, light settings): 1.7 min on 4 vCPUs (AMD EPYC).", "Together these used 2.9 vCPU-hours."]}}